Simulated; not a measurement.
{"formula": "Sc12C5O", "space_group": "C2/m", "property": "electric field gradients and quadrupole couplings", "method": {"name": "r²SCAN", "program": "dft", "known_error": "In our tests on 74 crystals, none a known magnet or with a U, 83 quadrupole couplings lay typically 10% from the measured ones, but small ones can be far off, and in four salts with nearly degenerate d orbitals Fe's Mössbauer splittings were mostly 1.6 to 3 times too large."}, "notes": ["The gradients are for atoms at rest. Vzz is the tensor's principal value of largest size. A coupling is the size of eQVzz/h, for the isotope's tabulated quadrupole moment Q (Stone, IAEA, INDC(NDS)-0833, 2021). A site's number counts its element's sites in the structure's order.", "The gradients are those of the magnetic state, whose order, uneven filling of the orbitals or slight distortion can give a site a gradient or an asymmetry that the structure's symmetry forbids. Where it makes a site's atoms differ, the largest is given. An NQR line leaves out the hyperfine field of that order, which would split it."], "caution": "The crystal's structure or ground state is in some doubt; see the notes after the results.", "values": {"sites": {"Sc1": {"Vzz_1e21_V_per_m2": 3.58, "asymmetry": 0.14, "Vzz_axis": "towards a neighbouring O", "isotope": "45Sc", "quadrupole_coupling_size_MHz": 19.1, "highest_NQR_line_MHz": 4.08}, "Sc2": {"Vzz_1e21_V_per_m2": -0.45, "asymmetry": 0.17, "Vzz_axis": "at 56° to its shortest bond (to C)", "isotope": "45Sc", "quadrupole_coupling_size_MHz": 2.4, "highest_NQR_line_MHz": 0.513}, "Sc3": {"Vzz_1e21_V_per_m2": 3.58, "asymmetry": 0.14, "Vzz_axis": "towards a neighbouring O", "isotope": "45Sc", "quadrupole_coupling_size_MHz": 19.1, "highest_NQR_line_MHz": 4.08}, "Sc4": {"Vzz_1e21_V_per_m2": -0.43, "asymmetry": 0.18, "Vzz_axis": "at 58° to its shortest bond (to C)", "isotope": "45Sc", "quadrupole_coupling_size_MHz": 2.27, "highest_NQR_line_MHz": 0.485}, "C1": {"Vzz_1e21_V_per_m2": 0.85, "asymmetry": 0.03}, "C2": {"Vzz_1e21_V_per_m2": 0.85, "asymmetry": 0.02}, "C3": {"Vzz_1e21_V_per_m2": 0.28, "asymmetry": 0.0}, "O": {"Vzz_1e21_V_per_m2": 0.19, "asymmetry": 0.01, "isotope": "17O", "quadrupole_coupling_size_MHz": 0.115, "highest_NQR_line_MHz": 0.035}}}, "structure": {"cell": {"a": 5.727, "b": 9.92, "c": 11.161, "beta": 99.84}, "sites": [["Sc", "4i", 0.1275, 0, 0.3867], ["Sc", "4i", 0.2968, 0, 0.8879], ["Sc", "8j", 0.1297, 0.3326, 0.3867], ["Sc", "8j", 0.2044, 0.1663, 0.112], ["C", "2a", 0, 0, 0], ["C", "4g", 0, 0.3332, 0], ["C", "4h", 0, 0.1667, 0.5], ["O", "2d", 0, 0.5, 0.5]], "relaxed_in": "r²SCAN", "starting_structure": "a calculated one from the Alexandria database"}, "ground_state": {"method": "r²SCAN", "program": "dft", "energy_above_hull_meV_per_atom": 14, "magnetic_order": "ferrimagnetic", "kind_of_order_is_decided_in_this_method": false}, "notes_on_the_results": {"notes": ["At C1, C2, C3 and O, a coarser mesh of k-points may change the gradient by up to a quarter, or by 0.04 × 10²¹ V/m² where it is small.", "The remaining notes are on the crystal's structure and ground state.", "The magnetic order is undecided, since the lowest states are too close to rank with confidence. DFT often gives a metal weak moments that the real one lacks, so this one's may not be real."]}, "run_times": {"this_property": ["r²SCAN single point with electric field gradients, 2 runs (18 atoms, spin-polarised): 75 s (300 k-points) and 2.6 min (720 k-points) on 16 vCPUs (AMD EPYC)."]}}